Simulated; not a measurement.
{"formula": "Fe2RhBr8", "space_group": "Cm", "property": "electric field gradients and quadrupole couplings", "method": {"name": "r²SCAN+U+rVV10 (U = 2.5 eV on Fe)", "program": "dft", "known_error": "In our tests on 74 crystals, none a known magnet or with a U, 83 quadrupole couplings lay typically 10% from the measured ones, but small ones can be far off, and in four salts with nearly degenerate d orbitals Fe's Mössbauer splittings were mostly 1.6 to 3 times too large."}, "notes": ["The gradients are for atoms at rest. Vzz is the tensor's principal value of largest size. A coupling is the size of eQVzz/h, for the isotope's tabulated quadrupole moment Q (Stone, IAEA, INDC(NDS)-0833, 2021). A site's number counts its element's sites in the structure's order.", "The gradients are those of the magnetic state, whose order, uneven filling of the orbitals or slight distortion can give a site a gradient or an asymmetry that the structure's symmetry forbids. Where it makes a site's atoms differ, the largest is given. An NQR line leaves out the hyperfine field of that order, which would split it.", "The remaining notes are on the crystal's structure and ground state.", "In our tests on five chlorides and bromides, the gap in r²SCAN with a U was up to 1.5 eV too narrow.", "r²SCAN+U+rVV10 can choose the wrong magnetic order, or give one to a crystal that really has none.", "With a U, an order of the d orbitals can distort a crystal far more than it really does."], "caution": "Some of these results are doubtful; see the notes after them.", "values": {"sites": {"Fe1": {"Vzz_1e21_V_per_m2": 3.29, "asymmetry": 0.9}, "Fe2": {"Vzz_1e21_V_per_m2": 15.9, "asymmetry": 0.66}, "Rh": {"Vzz_1e21_V_per_m2": 0.51, "asymmetry": 0.62}, "Br1": {"Vzz_1e21_V_per_m2": 40.9, "asymmetry": 0.62, "Vzz_axis": "towards a neighbouring Rh", "isotope": "79Br", "quadrupole_coupling_size_MHz": 305, "highest_NQR_line_MHz": 162}, "Br2": {"Vzz_1e21_V_per_m2": 17.7, "asymmetry": 0.18, "Vzz_axis": "towards a neighbouring Fe", "isotope": "79Br", "quadrupole_coupling_size_MHz": 132, "highest_NQR_line_MHz": 66.3}, "Br3": {"Vzz_1e21_V_per_m2": 20.6, "asymmetry": 0.07, "Vzz_axis": "towards a neighbouring Fe", "isotope": "79Br", "quadrupole_coupling_size_MHz": 153, "highest_NQR_line_MHz": 76.8}, "Br4": {"Vzz_1e21_V_per_m2": 30.9, "asymmetry": 1.0, "isotope": "79Br", "quadrupole_coupling_size_MHz": 230, "highest_NQR_line_MHz": 133}, "Br5": {"Vzz_1e21_V_per_m2": -31.4, "asymmetry": 0.47, "Vzz_axis": "at 90° to its shortest bond (to Fe)", "isotope": "79Br", "quadrupole_coupling_size_MHz": 234, "highest_NQR_line_MHz": 121}, "Br6": {"Vzz_1e21_V_per_m2": 38.8, "asymmetry": 0.7, "Vzz_axis": "towards a neighbouring Rh", "isotope": "79Br", "quadrupole_coupling_size_MHz": 290, "highest_NQR_line_MHz": 156}}}, "structure": {"cell": {"a": 13.505, "b": 7.492, "c": 6.286, "beta": 90.12}, "sites": [["Fe", "2a", 0, 0, 0], ["Fe", "2a", 0.3256, 0, 0.8423], ["Rh", "2a", 0.1548, 0, 0.4198], ["Br", "2a", 0.3164, 0, 0.231], ["Br", "2a", 0.4934, 0, 0.7449], ["Br", "2a", 0.8351, 0, 0.0893], ["Br", "2a", 0.9931, 0, 0.6185], ["Br", "4b", 0.0859, 0.2385, 0.1778], ["Br", "4b", 0.2249, 0.2327, 0.656]], "relaxed_in": "r²SCAN+U+rVV10 (U = 2.5 eV on Fe)", "starting_structure": "a calculated one from the Open Quantum Materials Database"}, "ground_state": {"method": "r²SCAN+U+rVV10", "program": "dft", "energy_above_hull_meV_per_atom": 98, "magnetic_order": "antiferromagnetic"}, "notes_on_the_results": {"notes": ["By Löwdin's projections, Br1's p orbital along the axis of Vzz holds 1.55 electrons, and the two across it 1.91 each on average; Br5's p orbital along the axis of Vzz holds 1.93 electrons, and the two across it 1.68 each on average; Br6's p orbital along the axis of Vzz holds 1.55 electrons, and the two across it 1.90 each on average. These counts move charge from anions to cations, so they compare only between sites with like neighbours, and to about 0.03 electron. In our tests such counts followed large changes of a gradient, but not always those of about 10%.", "Where the asymmetry is near 1, Vzz's sign and axis say little.", "The remaining notes are on the crystal's structure and ground state.", "The crystal's relaxation began in space group C2/m with 11 atoms in the primitive cell, and didn't keep that symmetry.", "The electrons with a U may settle in several states, and this is the lowest that a search found in this cell."]}, "run_times": {"this_property": ["r²SCAN+U+rVV10 single point with electric field gradients (22 atoms, 64 k-points, spin-polarised): 57 s on 16 vCPUs (Intel Xeon).", "r²SCAN+U+rVV10 single point (22 atoms, 64 k-points, spin-polarised): 2.1 min on 16 vCPUs (Intel Xeon).", "Together these used 49 vCPU-minutes."]}}